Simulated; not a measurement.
{"formula": "BaCr2H6", "space_group": "Cmmm", "property": "refractive index and optical absorption", "method": {"name": "r²SCAN by independent particles, moved to HSE06's gap, without excitons, local fields, phonons or spin–orbit coupling", "program": "dft", "known_error": "We have no test on magnets, and in our tests on 54 other crystals with direct gaps over 1.2 eV, it missed the refractive index measured below the gap by 3% on average."}, "notes": ["HSE06 can open a false gap in a magnetic chalcogenide, pnictide or intermetallic compound of V, Cr, Fe, Co or Ni that is really a metal, or make a real gap far too wide: in one of our tests three times the measured one.", "The onsets share the error of HSE06's gap. In our tests on 44 magnetic insulators of 3d metals, HSE06 missed the measured gap, mostly an edge of absorption, by 0.7 eV on average, and was usually too wide.", "The remaining notes are on the crystal's structure and ground state.", "r²SCAN can choose the wrong magnetic order, or give one to a crystal that really has none.", "r²SCAN puts the magnetic metals Cr, Fe and Co too low in energy beside many of their compounds, so this crystal's energy above the hull may be too high."], "caution": "Some of these results are doubtful; see the notes after them.", "values": {"refractive_index_at_long_wavelengths": 2.64, "electronic_permittivity": 6.99, "refractive_index_at_589_nm": 2.8, "refractive_index_at_589_nm_by_polarisation": {"along a": 3.37, "along b": 2.73, "along c": 2.32}, "birefringence_at_long_wavelengths": 0.483, "birefringence_at_589_nm": 1.049, "abbe_number": null, "onset_of_direct_absorption_at_1_per_μm_eV": 1.37, "onset_above_band_gap_eV": 0.65, "onset_of_direct_absorption_at_10_per_μm_eV": 1.65, "direct_absorption_at_589_nm_per_μm": 24, "efficiency_of_an_ideal_solar_cell_0.5_μm_thick_by_direct_absorption_percent": 15.2}, "structure": {"cell": {"a": 4.967, "b": 8.351, "c": 5.1}, "sites": [["Ba", "2a", 0, 0, 0], ["Cr", "4j", 0, 0.3462, 0.5], ["H", "4l", 0, 0.5, 0.2548], ["H", "8m", 0.25, 0.25, 0.2894]], "relaxed_in": "r²SCAN", "starting_structure": "a calculated one, made by putting other elements into a structure from the Materials Project or the Crystallography Open Database and relaxing it with the learned potential PET-OMat"}, "ground_state": {"method": "r²SCAN", "program": "dft", "energy_above_hull_meV_per_atom": 16, "magnetic_order": "antiferromagnetic"}, "notes_on_the_results": {"notes": ["Every transition is moved up by 0.43 eV, which makes the least direct gap 0.72 eV, as in HSE06. That is also its band gap.", "The transition across r²SCAN's least direct gap is forbidden or nearly so: its Kane energy 2|p|²/m is under 0.01 eV. No transition at that point up to 3.0 eV higher has a mean Kane energy of 1 eV.", "Direct absorption that is under 1 per μm, but can still matter in a thick piece, begins at the least direct gap of 0.72 eV.", "Some polarisation reaches 1 per μm at 1.28 eV, and at 1.50 eV all of them do, a spread of 0.22 eV. By axis, it is first reached at 1.49 eV along a, 1.28 eV along b and 1.50 eV along c.", "Up to 8 eV, the mean ε₂, smoothed by 0.1 eV, has peaks of 6.3 at 1.8 eV, 5.8 at 2.9 eV, 5.1 at 3.5 eV and 4.8 at 7.1 eV.", "Light of 589 nm lies above the direct gap, so the index there is the real part of a complex one, which we haven't tested and which can change fast with the wavelength. The mean index doesn't rise from 656 nm to 486, where it is 2.84 and 2.58, so it has no Abbe number.", "Sunlight (AM1.5G) offers 59.8 mA/cm² above the band gap of 0.72 eV, of which a film 500 nm thick on a mirror, with no reflection at its front, absorbs 38.6. With only the radiative loss of a perfect absorber with that gap, a film's efficiency would be 15.2%. That is as uncertain as the absorption near the edge.", "The shift exceeds the gap that it corrects, so the strength of the absorption near the edge is uncertain. Where that absorption is strong, the index is uncertain too, even at long wavelengths. In a magnet one shift for all transitions is crude, and those within an ion's own shell, which colour many such crystals, are missing.", "The remaining notes are on the crystal's structure and ground state.", "The crystal's relaxation began in space group P6/mmm with 9 atoms in the primitive cell, and didn't keep that symmetry.", "Against the structure on which the magnetic orders were first compared, the lowest one's relaxation strains the crystal by up to 4.0% and shifts atoms by up to 0.11 Å.", "Calculated moments can open a gap as narrow as this crystal's in one that is really a metal, as r²SCAN's do in TaSe₂, though a real gap may also be wider."]}, "run_times": {"this_property": ["HSE06 single point with band energies, 2 runs (18 atoms, 45 k-points, bands at 4 k-points, spin-polarised): 10 to 11 s each on 16 vCPUs (AMD EPYC).", "PBEsol+U single point, 2 runs (18 atoms, 16 k-points, spin-polarised): 6 to 8 s each on 4 vCPUs (Intel Xeon).", "PBEsol+U search for the lowest filling of the orbitals (18 atoms, 16 k-points, spin-polarised, light settings): 4 s on 4 vCPUs (Intel Xeon).", "HSE06 single point (18 atoms, 45 k-points, spin-polarised): 17 s on 16 vCPUs (Intel Xeon).", "r²SCAN single point with independent-particle optics (18 atoms, 256 k-points, 123 bands, k·p interpolation between the k-points, spin-polarised): 25 s on 16 vCPUs (AMD EPYC).", "r²SCAN single point with independent-particle optics (18 atoms, 256 k-points, 1 k-point for the optics, 51 empty bands, spin-polarised): 12 s on 16 vCPUs (Intel Xeon).", "Together these used 21 vCPU-minutes."]}}